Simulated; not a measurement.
{"formula": "C18H26N4O10S2", "space_group": "P-1", "property": "orbital make-up of the electronic states", "method": {"name": "r²SCAN+rVV10, with Löwdin's projections of the states", "program": "our DFT code", "known_error": "In our tests on 61 crystals, our DFT code and VASP agreed within 0.05 eV on a centre and 1 point on a share nine times in ten, but another choice of orbitals often changes a share by 10 to 60% of itself, and typically moves a centre by 0.1 eV, or by 0.3 for an early metal's d and 0.7 for a metal's p."}, "notes": ["Our DFT code projects the states on free atoms' orbitals, made orthogonal by Löwdin's method, and our own script averages over energy, so counts and shares are approximate.", "A shell's centre is the mean energy of the middle 80% of its filled states, over all its element's atoms, and its marks are the means around their 10% and 90% points. Its count includes its share of the bonds, so a formally empty shell has one too.", "Energies are from the valence-band top, and states are counted down to −12 eV. A shell may have gaps between its marks, so its centre is a mean and needn't be a level. Weight in a distant band can pull a mark far out, and the centre too.", "The shares of the highest filled and the lowest empty state are means over any states that are degenerate with them. Those within 0.3 eV can differ, since a flatter band nearby can outweigh that state.", "The rest of the states lies in shells that aren't named, such as most elements' outer s, or in no orbital, as between the atoms.", "The remaining notes are on the crystal's structure and ground state.", "In a crystal of molecules, the gap in r²SCAN+rVV10 was typically 35 to 45% narrower than by G₀W₀ in our tests."], "caution": "Some of these results are doubtful; see the notes after them.", "structure": {"cell": {"a": 6.974, "b": 8.607, "c": 9.415, "alpha": 80.2, "beta": 88.1, "gamma": 71.31}, "sites": [["C", "2i", 0.0663, 0.3346, 0.4815], ["C", "2i", 0.1212, 0.6595, 1.0037], ["C", "2i", 0.1336, 0.5685, 0.5546], ["C", "2i", 0.1491, 0.5559, 0.1343], ["C", "2i", 0.1988, 0.4026, 0.5352], ["C", "2i", 0.2205, 0.5999, 0.8813], ["C", "2i", 0.2733, 0.6438, 0.6169], ["C", "2i", 0.2758, 0.3894, 0.1475], ["C", "2i", 0.3689, 0.3351, 0.0273], ["H", "2i", 0.0233, 0.7875, 0.9902], ["H", "2i", 0.0724, 0.6026, 0.2279], ["H", "2i", 0.1188, 0.2049, 0.4677], ["H", "2i", 0.0956, 0.8135, 0.7451], ["H", "2i", 0.1257, 0.0784, 0.7573], ["H", "2i", 0.2513, 0.044, 0.9009], ["H", "2i", 0.28, 0.7543, 0.5433], ["H", "2i", 0.2988, 0.3045, 0.2487], ["H", "2i", 0.3533, 0.3259, 0.5642], ["H", "2i", 0.4233, 0.389, 0.8149], ["H", "2i", 0.4274, 0.5568, 0.6308], ["H", "2i", 0.4682, 0.21, 0.0247], ["H", "2i", 0.4467, 0.0344, 0.7244], ["O", "2i", 0.0817, 0.972, 0.3063], ["O", "2i", 0.2446, 0.0923, 0.799], ["O", "2i", 0.2793, 0.9745, 0.0879], ["O", "2i", 0.3753, 0.7343, 0.2794], ["O", "2i", 0.4111, -0.0028, 0.3179], ["N", "2i", 0.2018, 0.6986, 0.7532], ["N", "2i", 0.3406, 0.4389, 0.8985], ["S", "2i", 0.2813, 0.9143, 0.2426]], "relaxed_in": "r²SCAN+rVV10", "starting_structure": "a measured one from the Crystallography Open Database"}, "values": {"filled_shells": {"C 2p": {"electrons_per_atom": 2.8, "centre_eV": -4.96, "lower_mark_eV": -9.4, "upper_mark_eV": -1.2}, "H 1s": {"electrons_per_atom": 0.6, "centre_eV": -6.42, "lower_mark_eV": -10.3, "upper_mark_eV": -3.4}, "O 2p": {"electrons_per_atom": 4.9, "centre_eV": -3.89, "lower_mark_eV": -8.2, "upper_mark_eV": -1.3}, "N 2p": {"electrons_per_atom": 3.6, "centre_eV": -6.06, "lower_mark_eV": -10.8, "upper_mark_eV": -0.9}, "S 3p": {"electrons_per_atom": 1.3, "centre_eV": -6.95, "lower_mark_eV": -9.4, "upper_mark_eV": -4.4}}, "shares_within_0.3_eV_of_the_valence_band_top_percent": {"C 2p": 56, "N 2p": 40, "H 1s": 1, "O 2p": 1, "the rest": 2}, "shares_within_0.3_eV_of_the_conduction_band_bottom_percent": {"C 2p": 75, "N 2p": 19, "the rest": 5}, "shares_of_the_highest_filled_state_percent": {"C 2p": 66, "N 2p": 31, "O 2p": 1, "H 1s": 1, "the rest": 2}, "shares_of_the_lowest_empty_state_percent": {"C 2p": 79, "N 2p": 15, "H 1s": 1, "the rest": 5}}, "ground_state": {"method": "r²SCAN+rVV10", "program": "our DFT code", "energy_above_hull_meV_per_atom": 157, "magnetic_order": "none"}, "notes_on_the_results": {"notes": ["What a shell has below the lowest energy that is counted, as in the 2s bands of N, O and F, is left out, so its count can be short. That limit may run through a band here, so the marks and centres of H 1s and N 2p may depend on it.", "The remaining notes are on the crystal's structure and ground state.", "Its volume ends 8% smaller than in the measured structure from which it began. The calculation leaves out thermal and zero-point expansion."]}, "run_times": {"this_property": ["Our DFT code, r²SCAN+rVV10 single point with density of states (60 atoms, 36 k-points, 378-point k-mesh for the density of states): 2.5 min on 16 vCPUs (Intel Xeon)."]}}